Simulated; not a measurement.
{"fragment": "CH2CHCHC", "formula": "C4H4", "face": "θ-CuAl₂(101)", "about": "Part of a network of reactions for the thermal atomic layer deposition of CuAl2 on itself. The slab was cut from the crystal at rev-vdW-DF2's lattice (a = 6.044, c = 4.870 Å), and is 6.3 Å thick, with its lowest 42% of atoms held and Al and Cu outermost. In rev-vdW-DF2 its surface energy is 20% above that of the lowest face that was tried, (001), at chemical potentials midway between those of the film's equilibria with its two neighbouring solids. In rev-vdW-DF2's tests of this slab with Cl, CO and an adatom, a finer k-mesh than the energies' moved an energy of adsorption by up to 0.03 eV (2.5%), a wider cell (where the site was the same) by 0.01 eV (1.1%), and more held layers by 0.11 eV (10.4%), where the percentages are of those energies' mean size. By rev-vdW-DF2's static energies this ending would take up more Al even at the film's Al-poor limit, so a lone fragment here binds to a face that would probably be partly covered. The film is taken to be this form of the crystal, though it may grow in another, or be amorphous.", "method": "Plane-wave PAW DFT. rev-vdW-DF2 made the structures and vibrations, from starts that learned potentials proposed, and r²SCAN+rVV10, optB88-vdW and RPBE are single points on those structures. optB88-vdW is close kin to rev-vdW-DF2, so their agreement shows little, and RPBE has no dispersion, so it binds large fragments too weakly. A star marks what is adsorbed. Each fragment is alone in its cell on a clean face, where a film that grows is crowded and rough. Energies are electronic, with no zero-point energy unless they say so. The slab is Al48Cu24, with its lowest 30 atoms held, in a cell of 1.41 nm² by 22.5 Å, with a dipole correction. Its k-mesh is 2×2 shifted for structures and 3×3 shifted for energies, which are extrapolated from a Gaussian smearing of 0.2 eV. Each energy had a search for lower electronic states. rev-vdW-DF2's also tested for a magnet, and the other methods have spin only where it found one. Free molecules and solids were relaxed in rev-vdW-DF2 too, in cells and meshes of their own, and each method has one cutoff for them and the slab. Atoms count as bonded within 1.22 times the sum of their covalent radii plus 0.1 Å, and hollows of different stacking aren't told apart. Wavenumbers are with the slab held still, so by the reduced mass the stretch of a bond to one of its atoms is too low, by up to about half where that atom is much the lighter.", "search": "The learned potential PET-MAD relaxed 112 starts, which were made by docking it at random sites. It then tried 64 changes to the lowest. Another learned potential relaxed 144 more starts. DFT relaxed 5 of the proposed structures.", "known_errors": ["Against 9 binding energies of H, O and small molecules on Ru, Rh and Ir, derived from measurements, the mean absolute error was 0.33 eV (29% of the mean size) in rev-vdW-DF2, 0.49 (43%) in r²SCAN+rVV10, 0.33 (29%) in optB88-vdW and 0.29 (25%) in RPBE. In rev-vdW-DF2, all of them were too strong. RPBE's error is mostly that of NH₃ and two alkanes, which it binds too weakly or not at all. In rev-vdW-DF2, 7 differences between them of over 0.2 eV (0.61 on average) were 25% off, and 100% had the right sign. So rev-vdW-DF2 missed our pass mark (0.2 eV and 25%, with differences under 50% off and 85% right in sign). Trends between faces are barely tested. No measured case had a halogen, a precursor or a large ligand, or was on Mo or a compound.", "A random 75 early fragments were searched again, about three times as hard and from another seed. In rev-vdW-DF2 that found a state over 0.1 eV lower (3% of a mean formation energy) in 6 of them, by at most 0.8 eV. The larger ones among them had had about 50 to 65 starts on PET-MAD, where later ones have 112."], "first_starts_that_became_something_else_on_PET-MAD": {"cyclo[CCH(CH2)CH]*": 4, "cyclo[CCH2CHCH]*": 1}, "formation_energy_eV": {"reaction": "4 CH4(g) → CH2CHCHC* + 6 H2(g)", "rev-vdW-DF2": 4.86, "r²SCAN+rVV10": 5.33, "optB88-vdW": 4.76, "RPBE": 6.2, "range": "1.44 eV, 27% of their mean size (0.57 eV without RPBE)", "signs": "agree"}, "in_rev-vdW-DF2": {"bonded": "C to 3 Al; C to 1 Cu (×2); C to 1 Al", "bonds_to_the_slab_Å": {"C1–Al(s)": [1.99, 2.04, 2.09], "C2–Cu(s)": [2.3], "C4–Cu(s)": [2.29], "C6–Al(s)": [1.99]}, "own_bonds_Å": {"C1–C2": 1.47, "C2–H3": 1.11, "C2–C4": 1.39, "C4–H5": 1.1, "C4–C6": 1.49, "C6–H7": 1.1, "C6–H8": 1.11}, "bader_charge_e": -2.61, "bader_charges_e": {"C1": -1.84, "C2": -0.1, "H3": -0.01, "C4": -0.1, "H5": 0.03, "C6": -0.62, "H7": 0.01, "H8": 0.02}, "work_function_eV": {"clean": 4.6, "with_it": 4.38}, "d_band_centre_of_the_bonded_atoms_when_clean_eV": -3.3, "largest_move_of_a_slab_atom_Å": 0.88, "poses_and_their_eV_above_it_on_the_structures_mesh": [["C to 3 Al; C to 1 Cu (×2); C to 1 Al", 0.0], ["C to 2 Al and 1 Cu; C to 1 Cu; C to 1 Al", 0.07], ["C to 2 Al and 1 Cu; C to 1 Cu; C to 1 Al", 0.1], ["C to 2 Al and 1 Cu; C to 1 Al", 0.22]], "structure_Å": "C1 0.00 0.00 0.14; C2 1.09 -0.31 1.08; H3 1.13 -1.37 1.40; C4 2.06 0.46 1.72; H5 2.69 -0.09 2.43; C6 2.12 1.95 1.76; H7 3.05 2.30 2.23; H8 1.27 2.38 2.32; Al(s) 0.84 -0.17 -1.77; Al(s) -1.14 1.56 -0.32; Al(s) -1.18 -1.65 -0.13; Cu(s) 2.99 -0.33 -0.22; Al(s) 1.95 2.63 -0.10"}, "notes_on_the_results": {"doubts": ["It moves an atom of the slab by 0.88 Å, so it doesn't simply lie on the face as that was cut."]}, "run_times": ["a search for a fragment's poses with the learned potential PET-MAD (80 atoms): 717 s on 16 vCPUs (AMD EPYC).", "relaxations with a learned potential, and not DFT (80 atoms): 11 s on one shared H100.", "rev-vdW-DF2 relaxation of a slab, 6 runs (72 to 80 atoms): 53 to 176 s each on 16 vCPUs (AMD EPYC, Intel Xeon).", "rev-vdW-DF2 single point on a slab, with a search for lower electronic states, 4 runs (72 to 80 atoms): 18 to 276 s each on 16 vCPUs (AMD EPYC, Intel Xeon).", "r²SCAN+rVV10 single point on a slab, with a search for lower electronic states, 2 runs (72 to 80 atoms): 136 to 152 s each on 16 vCPUs (AMD EPYC, Intel Xeon).", "optB88-vdW single point on a slab, with a search for lower electronic states, 2 runs (72 to 80 atoms): 28 to 99 s each on 16 vCPUs (AMD EPYC, Intel Xeon).", "RPBE single point on a slab, with a search for lower electronic states, 2 runs (72 to 80 atoms): 21 to 74 s each on 16 vCPUs (AMD EPYC, Intel Xeon).", "rev-vdW-DF2 force constants of an adsorbate by finite differences in the DFT code, 2 runs (80 atoms): 283 to 324 s each on 16 vCPUs (AMD EPYC, Intel Xeon)."]}